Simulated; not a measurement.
{"material": "amorphous Al₀.₈Ta₀.₂O₁.₇ on Ge", "family": "amorphous insulators on silicon, germanium and other cubic channels", "design": {"channel": "Ge", "host": "Al", "guest": "Ta", "share": 0.2, "nitrogen": 0}, "what": "one periodic stack of amorphous Al₀.₈Ta₀.₂O₁.₇ and Ge(001), with two interfaces", "formula": "Al40Ta10Ge88O101", "method": "A stack is periodic, with two abrupt interfaces on Ge(001), and has no native oxide, interlayer, hydrogen or fixed charge. The insulator has just enough extra anions to take the electrons of the faces' cut bonds. The insulator was melted and quenched between the faces by the learned potential PET-MAD, with every mass set to 25 u, under restraints that keep the channel whole, its back bonds free of anions, the anions apart and the film unpolarised. Then r²SCAN relaxed it for up to about eight steps at one k-point, with the channel's inner planes held, and lined up the two sides by the potentials at their atoms. The insulator's edges are medians over 6 cells of the glass alone, which PET-MAD quenched and r²SCAN relaxed. They are from PBE0 with 1/ε∞ of exact exchange, in one snapshot of PET-MAD's zero-point and 300 K vibrations. The channel's edges are HSE06's at r²SCAN's lattice, with the valence edge raised as spin–orbit coupling raises r²SCAN's. The code is our DFT code, but for the channel's lattice and spin–orbit shift and the glass's ε∞, which are VASP's.", "check_against_measurements": {"summary": "This method failed its check, against internal photoemission from one group on 12 channels and photoemission from seven groups on silicon. Between channels, a change in the insulator's conduction edge over the channel's valence edge was 0.68 eV off (root mean square), where 0.5 was allowed and predicting no change gives 0.70. A change of insulator was 0.69 eV off for electrons, against 0.64, and 0.87 for holes, against 0.92. Without silica, both were about twice as far off as predicting no change. Against internal photoemission, the conduction edges of insulators other than silica lay 0.5 eV too low on silicon, on average, and 0.5 eV too high on germanium. Barriers for holes were 0.7 eV too high on average, and Al₂O₃'s and HfO₂'s on silicon 0.9 to 2.3 eV too high. Nine of the alloy channels weren't compared, SiGe among them. The channel's gap, which the barrier for electrons subtracts, is unchecked, as are the density, the permittivity and the bonds.", "properties": {}}, "caveats": ["The potential feels no long-range field, and it sets where the ions near the interface end up, and so the interface's dipole. Melting eight pairs again in r²SCAN moved their mean barriers by up to 0.7 eV, and the standard errors leave that out.", "A stack has a gap if r²SCAN gives it over 0.3 eV at its one k-point. The others are averaged in, and the mean is unsound if they are the majority.", "By our own rule, a cell is partly crystallised if its cations' strongest Bragg peak is over half a perfect crystal's. Glassy ones have 0.15 to 0.4 of it, and some lie between.", "The hybrid's gaps of these glasses can miss those of real films by about 2 eV either way. Silica's is 9.9 eV against a measured 8.9 (Afanas'ev and Stesmans, 2000)."], "against_photoemission": "This very pair wasn't compared. In the check's Al₂O₃ on Ge, the insulator's conduction edge over the channel's valence edge is 0.58 eV above one group's measured value, and the barrier for holes is 0.48 eV above what follows from that group's gap of the insulator. This design may miss by another amount.", "this_stack": {"electron_barrier_ev": 2.581, "hole_barrier_ev": 3.894, "r2scan_gap_at_one_k_point_ev": 0.889}, "mean_of_all_stacks": {"electron_barrier_ev": 2.494, "hole_barrier_ev": 3.984, "percent_with_a_gap": 100.0}, "partly_crystallised": false, "strongest_bragg_peak_of_the_cations": 0.186, "mean_atom_of_the_channel_faces": {"bonds_to_insulator_anions": 2.062, "bonds_to_insulator_cations": 0.062, "bonds_along_the_face": 0.0, "share_with_under_four_bonds": 0.0}, "largest_force_left_ev_angstrom": 0.103, "quench_ps": 13.8, "structure_from_learned_potential": {"lattice_angstrom": [[11.361, 0.0, 0.0], [0.0, 11.361, 0.0], [0.0, 0.0, 32.337]], "sites_fractional": [["Ge", 0.9783, 0.9762, 0.4361], ["Ge", 0.2781, 0.2807, 0.4373], ["Ge", 0.0195, 0.5147, 0.4364], ["Ge", 0.2556, 0.7455, 0.4507], ["Ge", 0.5182, 0.0356, 0.4411], ["Ge", 0.7278, 0.247, 0.4413], ["Ge", 0.4872, 0.481, 0.432], ["Ge", 0.7573, 0.7872, 0.4397], ["Ge", 0.1305, 0.3763, 0.3933], ["Ge", 0.3769, 0.1311, 0.395], ["Ge", 0.1308, 0.8666, 0.3982], ["Ge", 0.3728, 0.6321, 0.3959], ["Ge", 0.6239, 0.3691, 0.3912], ["Ge", 0.8721, 0.1323, 0.3985], ["Ge", 0.6198, 0.89, 0.3948], ["Ge", 0.8691, 0.6321, 0.3989], ["Ge", 0.9992, 0.2497, 0.3528], ["Ge", 0.2492, 0.9999, 0.3538], ["Ge", 0.0006, 0.749, 0.3528], ["Ge", 0.2522, 0.5061, 0.3508], ["Ge", 0.4987, 0.2481, 0.3491], ["Ge", 0.7532, 0.0061, 0.3519], ["Ge", 0.5007, 0.7542, 0.3526], ["Ge", 0.7512, 0.5021, 0.3528], ["Ge", 0.125, 0.125, 0.3074], ["Ge", 0.375, 0.375, 0.3074], ["Ge", 0.125, 0.625, 0.3074], ["Ge", 0.375, 0.875, 0.3074], ["Ge", 0.625, 0.125, 0.3074], ["Ge", 0.875, 0.375, 0.3074], ["Ge", 0.625, 0.625, 0.3074], ["Ge", 0.875, 0.875, 0.3074], ["Ge", 0.0, 0.0, 0.2635], ["Ge", 0.25, 0.25, 0.2635], ["Ge", 0.0, 0.5, 0.2635], ["Ge", 0.25, 0.75, 0.2635], ["Ge", 0.5, 0.0, 0.2635], ["Ge", 0.75, 0.25, 0.2635], ["Ge", 0.5, 0.5, 0.2635], ["Ge", 0.75, 0.75, 0.2635], ["Ge", 0.125, 0.375, 0.2196], ["Ge", 0.375, 0.125, 0.2196], ["Ge", 0.125, 0.875, 0.2196], ["Ge", 0.375, 0.625, 0.2196], ["Ge", 0.625, 0.375, 0.2196], ["Ge", 0.875, 0.125, 0.2196], ["Ge", 0.625, 0.875, 0.2196], ["Ge", 0.875, 0.625, 0.2196], ["Ge", 0.0, 0.25, 0.1757], ["Ge", 0.25, 0.0, 0.1757], ["Ge", 0.0, 0.75, 0.1757], ["Ge", 0.25, 0.5, 0.1757], ["Ge", 0.5, 0.25, 0.1757], ["Ge", 0.75, 0.0, 0.1757], ["Ge", 0.5, 0.75, 0.1757], ["Ge", 0.75, 0.5, 0.1757], ["Ge", 0.125, 0.125, 0.1317], ["Ge", 0.375, 0.375, 0.1317], ["Ge", 0.125, 0.625, 0.1317], ["Ge", 0.375, 0.875, 0.1317], ["Ge", 0.625, 0.125, 0.1317], ["Ge", 0.875, 0.375, 0.1317], ["Ge", 0.625, 0.625, 0.1317], ["Ge", 0.875, 0.875, 0.1317], ["Ge", 0.0058, 0.9954, 0.0877], ["Ge", 0.2532, 0.2439, 0.088], ["Ge", 0.0054, 0.4966, 0.0862], ["Ge", 0.256, 0.7444, 0.0862], ["Ge", 0.5015, 0.9987, 0.0858], ["Ge", 0.7505, 0.2505, 0.0875], ["Ge", 0.5044, 0.4999, 0.0879], ["Ge", 0.7515, 0.75, 0.087], ["Ge", 0.1395, 0.372, 0.0438], ["Ge", 0.3703, 0.1164, 0.0415], ["Ge", 0.1286, 0.8663, 0.043], ["Ge", 0.3916, 0.6278, 0.0419], ["Ge", 0.6331, 0.3818, 0.0441], ["Ge", 0.881, 0.1253, 0.0471], ["Ge", 0.6341, 0.8816, 0.0414], ["Ge", 0.8751, 0.6207, 0.0445], ["Ge", 0.0107, 0.2414, 0.0049], ["Ge", 0.2651, 0.9648, 0.994], ["Ge", 0.9868, 0.7568, 0.0012], ["Ge", 0.2937, 0.4723, 0.0014], ["Ge", 0.4929, 0.261, 0.0068], ["Ge", 0.7879, 0.9863, 0.9994], ["Ge", 0.5261, 0.7477, 0.9958], ["Ge", 0.7357, 0.5259, 0.9971], ["Ta", 0.2708, 0.4336, 0.9041], ["Al", 0.2156, 0.5042, 0.8163], ["O", 0.3021, 0.4691, 0.7749], ["O", 0.435, 0.0105, 0.7307], ["O", 0.9353, 0.3442, 0.9758], ["O", 0.8057, 0.7878, 0.6545], ["O", 0.6489, 0.0837, 0.6975], ["Al", 0.8319, 0.9555, 0.8974], ["O", 0.0722, 0.302, 0.6695], ["O", 0.4946, 0.4807, 0.6178], ["O", 0.2301, 0.6743, 0.8044], ["O", 0.4403, 0.9595, 0.8885], ["Al", 0.1335, 0.9437, 0.5241], ["O", 0.0766, 0.1364, 0.9705], ["O", 0.2163, 0.2331, 0.4836], ["Al", 0.6754, 0.8198, 0.5393], ["Al", 0.6622, 0.2946, 0.8712], ["O", 0.6731, 0.5161, 0.764], ["O", 0.2016, 0.3027, 0.9267], ["Al", 0.5033, 0.7163, 0.6889], ["Al", 0.5438, 0.6659, 0.4979], ["Al", 0.8085, 0.6999, 0.6102], ["O", 0.4331, 0.4454, 0.8938], ["O", 0.5857, 0.6913, 0.5503], ["O", 0.1755, 0.524, 0.6169], ["Al", 0.0677, 0.6157, 0.5072], ["Al", 0.8865, 0.3679, 0.5179], ["O", 0.3488, 0.8882, 0.7958], ["O", 0.5432, 0.7974, 0.9399], ["O", 0.9955, 0.9112, 0.9014], ["O", 0.3736, 0.87, 0.5627], ["Al", 0.9481, 0.0442, 0.7092], ["Al", 0.5265, 0.6212, 0.5958], ["Al", 0.2141, 0.2613, 0.6653], ["O", 0.5631, 0.5739, 0.6931], ["O", 0.9585, 0.6737, 0.5966], ["O", 0.2557, 0.1833, 0.7115], ["O", 0.4225, 0.1296, 0.5521], ["Ta", 0.5142, 0.5685, 0.8615], ["O", 0.7102, 0.2941, 0.7526], ["Al", 0.1524, 0.1547, 0.7514], ["O", 0.2163, 0.8267, 0.5002], ["O", 0.136, 0.6238, 0.4559], ["O", 0.3825, 0.3843, 0.4553], ["O", 0.9324, 0.4755, 0.8887], ["Al", 0.6761, 0.1645, 0.9362], ["Al", 0.0481, 0.5905, 0.6315], ["O", 0.4261, 0.6908, 0.7367], ["O", 0.7874, 0.3499, 0.6596], ["O", 0.3268, 0.373, 0.6801], ["O", 0.3815, 0.6235, 0.5709], ["O", 0.2136, 0.5617, 0.8695], ["O", 0.217, 0.8187, 0.7294], ["Ta", 0.4883, 0.4262, 0.6712], ["Al", 0.3976, 0.8599, 0.6179], ["O", 0.4117, 0.6955, 0.8852], ["O", 0.933, 0.4957, 0.6458], ["Al", 0.0142, 0.373, 0.7788], ["Ta", 0.2875, 0.2096, 0.5637], ["O", 0.3966, 0.3643, 0.9809], ["O", 0.4707, 0.9688, 0.6433], ["O", 0.2194, 0.8335, 0.88], ["Al", 0.8041, 0.4534, 0.6152], ["O", 0.0577, 0.0235, 0.4821], ["O", 0.7911, 0.5064, 0.9489], ["O", 0.841, 0.9395, 0.7259], ["O", 0.3946, 0.7091, 0.4895], ["O", 0.7339, 0.3006, 0.9194], ["O", 0.53, 0.0472, 0.8145], ["O", 0.4771, 0.4184, 0.7345], ["O", 0.7817, 0.3404, 0.4786], ["O", 0.257, 0.8384, 0.6389], ["O", 0.5719, 0.5387, 0.4719], ["O", 0.6059, 0.9481, 0.5462], ["Al", 0.9415, 0.3688, 0.6793], ["Al", 0.9657, 0.7554, 0.9086], ["Al", 0.57, 0.0193, 0.865], ["O", 0.2528, 0.53, 0.9518], ["Al", 0.0846, 0.2045, 0.9222], ["O", 0.0647, 0.4986, 0.8062], ["O", 0.8178, 0.7932, 0.9127], ["O", 0.0125, 0.2534, 0.8175], ["O", 0.0375, 0.9591, 0.6759], ["Al", 0.8983, 0.2025, 0.8522], ["O", 0.1751, 0.0933, 0.5424], ["O", 0.6284, 0.6337, 0.9835], ["O", 0.8003, 0.802, 0.5687], ["O", 0.3678, 0.8422, 0.9777], ["O", 0.5739, 0.2921, 0.6696], ["O", 0.7712, 0.2771, 0.8333], ["O", 0.0365, 0.7079, 0.953], ["Al", 0.31, 0.7605, 0.768], ["Ta", 0.7172, 0.2316, 0.7001], ["O", 0.6689, 0.7651, 0.4856], ["O", 0.6009, 0.835, 0.7042], ["O", 0.2413, 0.9672, 0.9385], ["O", 0.8327, 0.6797, 0.7363], ["O", 0.0291, 0.0783, 0.7509], ["O", 0.8725, 0.174, 0.6952], ["O", 0.8514, 0.0624, 0.8606], ["Al", 0.5224, 0.5591, 0.7536], ["O", 0.4374, 0.9794, 0.4822], ["Al", 0.1719, 0.7073, 0.8533], ["O", 0.8939, 0.8786, 0.9879], ["O", 0.6251, 0.1389, 0.4602], ["O", 0.9901, 0.4824, 0.4911], ["Al", 0.3132, 0.7339, 0.5371], ["O", 0.2885, 0.3725, 0.5571], ["O", 0.1913, 0.6196, 0.5382], ["O", 0.6084, 0.4182, 0.8432], ["O", 0.9778, 0.2488, 0.5179], ["O", 0.229, 0.1126, 0.7988], ["O", 0.4854, 0.5934, 0.8068], ["O", 0.0651, 0.6935, 0.6721], ["O", 0.5743, 0.1669, 0.9748], ["O", 0.1492, 0.3117, 0.7596], ["O", 0.7091, 0.5832, 0.613], ["Al", 0.1608, 0.2133, 0.8355], ["Ta", 0.3939, 0.043, 0.7839], ["Al", 0.8737, 0.3856, 0.9273], ["Al", 0.5327, 0.9884, 0.6901], ["O", 0.2292, 0.353, 0.8467], ["Al", 0.7128, 0.3913, 0.7996], ["Ta", 0.3282, 0.3335, 0.7442], ["O", 0.6736, 0.9155, 0.8793], ["O", 0.9268, 0.4227, 0.7332], ["O", 0.0542, 0.8933, 0.5641], ["O", 0.9636, 0.721, 0.5095], ["Al", 0.8254, 0.5353, 0.7532], ["Al", 0.4645, 0.9848, 0.536], ["O", 0.4071, 0.2257, 0.775], ["Al", 0.6672, 0.7773, 0.9055], ["Ta", 0.3757, 0.8375, 0.9158], ["O", 0.8581, 0.8958, 0.4576], ["O", 0.1386, 0.1137, 0.8791], ["Ta", 0.7702, 0.8081, 0.7082], ["O", 0.8517, 0.4852, 0.8049], ["O", 0.9543, 0.2534, 0.9006], ["O", 0.599, 0.1574, 0.8872], ["Ta", 0.1424, 0.8333, 0.6791], ["O", 0.4831, 0.731, 0.6349], ["O", 0.6468, 0.649, 0.8765], ["O", 0.2657, 0.1995, 0.6195], ["Al", 0.9564, 0.5416, 0.8438], ["Al", 0.089, 0.1671, 0.5025], ["O", 0.7702, 0.0397, 0.9454], ["Al", 0.2626, 0.5201, 0.5743], ["O", 0.837, 0.4142, 0.5654], ["Al", 0.954, 0.7851, 0.5571], ["Al", 0.1377, 0.9642, 0.8972], ["O", 0.0146, 0.6895, 0.86]]}, "structure_after_r2scan": {"lattice_angstrom": [[11.361, 0.0, 0.0], [0.0, 11.361, 0.0], [0.0, 0.0, 32.337]], "sites_fractional": [["Ge", 0.9763, 0.9754, 0.4347], ["Ge", 0.28, 0.2786, 0.4385], ["Ge", 0.0113, 0.504, 0.4334], ["Ge", 0.2254, 0.7446, 0.4411], ["Ge", 0.5198, 0.0319, 0.4407], ["Ge", 0.726, 0.2431, 0.4406], ["Ge", 0.4885, 0.4783, 0.4355], ["Ge", 0.7631, 0.7816, 0.4403], ["Ge", 0.132, 0.3715, 0.3934], ["Ge", 0.3778, 0.1294, 0.3959], ["Ge", 0.1179, 0.8712, 0.3929], ["Ge", 0.3755, 0.6321, 0.3999], ["Ge", 0.6201, 0.3681, 0.3919], ["Ge", 0.8713, 0.1324, 0.3986], ["Ge", 0.6229, 0.8854, 0.3964], ["Ge", 0.8644, 0.6259, 0.3986], ["Ge", 0.9991, 0.248, 0.3519], ["Ge", 0.2498, 0.0014, 0.3524], ["Ge", 0.9939, 0.7431, 0.3509], ["Ge", 0.2539, 0.5071, 0.3518], ["Ge", 0.497, 0.247, 0.3489], ["Ge", 0.7525, 0.0039, 0.3519], ["Ge", 0.5, 0.7533, 0.3532], ["Ge", 0.747, 0.4987, 0.3518], ["Ge", 0.125, 0.125, 0.3074], ["Ge", 0.375, 0.375, 0.3074], ["Ge", 0.125, 0.625, 0.3074], ["Ge", 0.375, 0.875, 0.3074], ["Ge", 0.625, 0.125, 0.3074], ["Ge", 0.875, 0.375, 0.3074], ["Ge", 0.625, 0.625, 0.3074], ["Ge", 0.875, 0.875, 0.3074], ["Ge", 0.0, 0.0, 0.2635], ["Ge", 0.25, 0.25, 0.2635], ["Ge", 0.0, 0.5, 0.2635], ["Ge", 0.25, 0.75, 0.2635], ["Ge", 0.5, 0.0, 0.2635], ["Ge", 0.75, 0.25, 0.2635], ["Ge", 0.5, 0.5, 0.2635], ["Ge", 0.75, 0.75, 0.2635], ["Ge", 0.125, 0.375, 0.2196], ["Ge", 0.375, 0.125, 0.2196], ["Ge", 0.125, 0.875, 0.2196], ["Ge", 0.375, 0.625, 0.2196], ["Ge", 0.625, 0.375, 0.2196], ["Ge", 0.875, 0.125, 0.2196], ["Ge", 0.625, 0.875, 0.2196], ["Ge", 0.875, 0.625, 0.2196], ["Ge", 0.0, 0.25, 0.1757], ["Ge", 0.25, 0.0, 0.1757], ["Ge", 0.0, 0.75, 0.1757], ["Ge", 0.25, 0.5, 0.1757], ["Ge", 0.5, 0.25, 0.1757], ["Ge", 0.75, 0.0, 0.1757], ["Ge", 0.5, 0.75, 0.1757], ["Ge", 0.75, 0.5, 0.1757], ["Ge", 0.125, 0.125, 0.1317], ["Ge", 0.375, 0.375, 0.1317], ["Ge", 0.125, 0.625, 0.1317], ["Ge", 0.375, 0.875, 0.1317], ["Ge", 0.625, 0.125, 0.1317], ["Ge", 0.875, 0.375, 0.1317], ["Ge", 0.625, 0.625, 0.1317], ["Ge", 0.875, 0.875, 0.1317], ["Ge", 0.0031, 0.997, 0.0878], ["Ge", 0.2514, 0.2438, 0.0879], ["Ge", 0.005, 0.4965, 0.0866], ["Ge", 0.2539, 0.7461, 0.0864], ["Ge", 0.4994, 0.9998, 0.0863], ["Ge", 0.7489, 0.2514, 0.0883], ["Ge", 0.502, 0.5018, 0.0882], ["Ge", 0.7506, 0.7505, 0.087], ["Ge", 0.135, 0.3698, 0.0432], ["Ge", 0.3668, 0.1146, 0.041], ["Ge", 0.1226, 0.8654, 0.043], ["Ge", 0.3848, 0.6265, 0.0414], ["Ge", 0.6299, 0.3814, 0.045], ["Ge", 0.8764, 0.1263, 0.0467], ["Ge", 0.6294, 0.8818, 0.0415], ["Ge", 0.8731, 0.6188, 0.0444], ["Ge", 0.0063, 0.2402, 0.0042], ["Ge", 0.2578, 0.9612, 0.9947], ["Ge", 0.9817, 0.7561, 0.0011], ["Ge", 0.2888, 0.4698, 0.0013], ["Ge", 0.4898, 0.2607, 0.0086], ["Ge", 0.7833, 0.9849, 0.0003], ["Ge", 0.5223, 0.7447, 0.9976], ["Ge", 0.7325, 0.5233, 0.9983], ["Ta", 0.2598, 0.4309, 0.9034], ["Al", 0.2045, 0.4979, 0.8158], ["O", 0.2934, 0.4607, 0.7756], ["O", 0.4444, 0.0098, 0.7309], ["O", 0.9338, 0.3441, 0.9746], ["O", 0.8079, 0.7807, 0.6541], ["O", 0.6517, 0.0755, 0.6921], ["Al", 0.8228, 0.9505, 0.8982], ["O", 0.076, 0.2796, 0.6718], ["O", 0.4968, 0.4769, 0.6177], ["O", 0.2204, 0.6705, 0.8028], ["O", 0.4315, 0.9552, 0.8907], ["Al", 0.1444, 0.9289, 0.5211], ["O", 0.0689, 0.1334, 0.9698], ["O", 0.2243, 0.2234, 0.4855], ["Al", 0.6847, 0.8086, 0.5408], ["Al", 0.6544, 0.2904, 0.8707], ["O", 0.6657, 0.5073, 0.7618], ["O", 0.1978, 0.298, 0.9272], ["Al", 0.4953, 0.7137, 0.6875], ["Al", 0.5626, 0.6503, 0.4999], ["Al", 0.8169, 0.6882, 0.6109], ["O", 0.4213, 0.443, 0.8925], ["O", 0.6002, 0.6772, 0.5533], ["O", 0.1825, 0.5134, 0.6139], ["Al", 0.07, 0.6006, 0.504], ["Al", 0.8915, 0.3551, 0.5162], ["O", 0.3422, 0.8854, 0.7936], ["O", 0.5335, 0.7908, 0.941], ["O", 0.9858, 0.9061, 0.9009], ["O", 0.3703, 0.8604, 0.5597], ["Al", 0.946, 0.0336, 0.7085], ["Al", 0.5184, 0.6165, 0.5948], ["Al", 0.2185, 0.2455, 0.6641], ["O", 0.5566, 0.5723, 0.6927], ["O", 0.9669, 0.661, 0.5979], ["O", 0.2596, 0.1731, 0.712], ["O", 0.429, 0.1175, 0.5533], ["Ta", 0.5057, 0.5647, 0.8603], ["O", 0.6997, 0.2846, 0.7522], ["Al", 0.1509, 0.1449, 0.75], ["O", 0.2218, 0.8115, 0.4934], ["O", 0.1229, 0.618, 0.4511], ["O", 0.3802, 0.3839, 0.4577], ["O", 0.9249, 0.4777, 0.8888], ["Al", 0.6729, 0.1631, 0.9363], ["Al", 0.055, 0.5727, 0.6316], ["O", 0.4181, 0.6887, 0.7354], ["O", 0.7901, 0.3343, 0.6584], ["O", 0.3253, 0.3615, 0.679], ["O", 0.3822, 0.6151, 0.5682], ["O", 0.203, 0.5586, 0.8684], ["O", 0.2098, 0.8155, 0.7276], ["Ta", 0.485, 0.4224, 0.6708], ["Al", 0.3895, 0.8527, 0.6153], ["O", 0.4027, 0.6907, 0.8852], ["O", 0.9466, 0.4713, 0.6463], ["Al", 0.0104, 0.3617, 0.7776], ["Ta", 0.2926, 0.1976, 0.5612], ["O", 0.396, 0.3655, 0.9824], ["O", 0.4601, 0.9599, 0.6428], ["O", 0.2101, 0.8284, 0.8799], ["Al", 0.817, 0.4384, 0.6149], ["O", 0.0671, 0.0108, 0.4797], ["O", 0.7825, 0.5018, 0.9496], ["O", 0.8344, 0.9339, 0.7252], ["O", 0.4243, 0.701, 0.4898], ["O", 0.7307, 0.2973, 0.9181], ["O", 0.5213, 0.0412, 0.8164], ["O", 0.4675, 0.4189, 0.7337], ["O", 0.7826, 0.3333, 0.4784], ["O", 0.2509, 0.829, 0.6371], ["O", 0.585, 0.5199, 0.4746], ["O", 0.6077, 0.9328, 0.5467], ["Al", 0.9426, 0.3438, 0.6803], ["Al", 0.9567, 0.7495, 0.9078], ["Al", 0.5604, 0.0152, 0.867], ["O", 0.2453, 0.5258, 0.9518], ["Al", 0.079, 0.2016, 0.9215], ["O", 0.0539, 0.4887, 0.8057], ["O", 0.809, 0.7879, 0.9134], ["O", 0.0045, 0.2425, 0.8161], ["O", 0.0268, 0.945, 0.6735], ["Al", 0.89, 0.1985, 0.8519], ["O", 0.1812, 0.0774, 0.541], ["O", 0.629, 0.6355, 0.986], ["O", 0.8111, 0.793, 0.5698], ["O", 0.3583, 0.8384, 0.9788], ["O", 0.5734, 0.2902, 0.671], ["O", 0.7639, 0.2743, 0.8328], ["O", 0.0289, 0.7064, 0.9526], ["Al", 0.3012, 0.7572, 0.7664], ["Ta", 0.7155, 0.2238, 0.6995], ["O", 0.6857, 0.7504, 0.4877], ["O", 0.596, 0.83, 0.7019], ["O", 0.2308, 0.9605, 0.9392], ["O", 0.8237, 0.6731, 0.7355], ["O", 0.0357, 0.0567, 0.7491], ["O", 0.8771, 0.1722, 0.6988], ["O", 0.8408, 0.0604, 0.8625], ["Al", 0.5177, 0.5581, 0.7521], ["O", 0.4377, 0.9791, 0.482], ["Al", 0.1625, 0.7045, 0.8516], ["O", 0.889, 0.8781, 0.9886], ["O", 0.625, 0.1354, 0.4603], ["O", 0.9925, 0.4682, 0.4882], ["Al", 0.3243, 0.7198, 0.5298], ["O", 0.2982, 0.361, 0.556], ["O", 0.1996, 0.6026, 0.5317], ["O", 0.5982, 0.4126, 0.8423], ["O", 0.981, 0.2343, 0.514], ["O", 0.226, 0.1082, 0.7986], ["O", 0.4823, 0.5935, 0.8055], ["O", 0.0698, 0.6754, 0.6726], ["O", 0.576, 0.1713, 0.9763], ["O", 0.1444, 0.3014, 0.7588], ["O", 0.7275, 0.567, 0.6162], ["Al", 0.1534, 0.206, 0.8347], ["Ta", 0.3912, 0.0397, 0.783], ["Al", 0.8682, 0.3847, 0.9266], ["Al", 0.5318, 0.982, 0.6878], ["O", 0.2163, 0.3476, 0.8468], ["Al", 0.7036, 0.3867, 0.7984], ["Ta", 0.324, 0.3277, 0.7439], ["O", 0.6636, 0.9106, 0.8811], ["O", 0.9206, 0.4112, 0.7338], ["O", 0.0691, 0.8727, 0.5611], ["O", 0.9643, 0.7026, 0.5099], ["Al", 0.8189, 0.5283, 0.7522], ["Al", 0.4682, 0.973, 0.535], ["O", 0.4051, 0.2235, 0.7756], ["Al", 0.6582, 0.771, 0.9066], ["Ta", 0.3658, 0.8318, 0.9168], ["O", 0.8643, 0.8895, 0.4581], ["O", 0.1319, 0.1079, 0.8791], ["Ta", 0.7652, 0.8018, 0.7069], ["O", 0.8377, 0.4875, 0.8053], ["O", 0.9509, 0.2536, 0.899], ["O", 0.591, 0.1543, 0.8882], ["Ta", 0.1361, 0.8221, 0.677], ["O", 0.4762, 0.7251, 0.6335], ["O", 0.637, 0.6437, 0.8773], ["O", 0.2642, 0.1866, 0.6171], ["Al", 0.9457, 0.538, 0.8425], ["Al", 0.0954, 0.1528, 0.5015], ["O", 0.7642, 0.0362, 0.9461], ["Al", 0.2665, 0.5091, 0.5704], ["O", 0.8514, 0.3993, 0.5651], ["Al", 0.963, 0.769, 0.557], ["Al", 0.1287, 0.9585, 0.8973], ["O", 0.0054, 0.686, 0.8587]]}, "definitions": "The barrier for holes is the channel's valence edge less the insulator's, and that for electrons is the insulator's conduction edge less the channel's. By our own rule, the glass's valence edge passes over one filled level for every 20 anions, which in oxides usually puts it 0.2 to 0.7 eV under the highest, and with nitrogen can put it further. Its conduction edge passes over up to as many empty levels that are spread over fewer than ten atoms.", "run_times": ["r²SCAN and HSE06 on the channel's crystal in our DFT code (8 atoms): 44 s on 16 vCPUs (Intel Xeon).", "melt, quench and vibrations of the glass with PET-MAD, 6 runs (119 atoms): 1,177 to 2,408 s each on 4 vCPUs (AMD EPYC, Intel Xeon).", "r²SCAN relaxation of the glass in our DFT code, 6 runs (119 atoms): 113 to 443 s each on 16 vCPUs (AMD EPYC, Intel Xeon).", "levels of the glass in our DFT code, once with HSE06 and twice with dielectric-dependent PBE0, 6 runs (119 atoms): 193 to 352 s each on 16 vCPUs (AMD EPYC, Intel Xeon).", "melt and quench of the insulator on the channel with PET-MAD, 10 runs (239 atoms): 634 to 2,091 s each on 16 vCPUs (AMD EPYC, Intel Xeon).", "r²SCAN relaxation of the stack in our DFT code, 10 runs (239 atoms): 152 to 1,148 s each on 16 vCPUs (AMD EPYC, Intel Xeon)."]}